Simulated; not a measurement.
{"formula": "As4O6", "space_group": "Fd-3m", "property": "electric field gradients and quadrupole couplings", "method": {"name": "r²SCAN+rVV10", "program": "dft", "known_error": "In our tests on 74 crystals, 83 quadrupole couplings of various elements lay typically 10% from the measured ones, and within 25% four times in five, though small ones can be far off."}, "notes": ["The gradients are for atoms at rest. Vzz is the tensor's principal value of largest size. A coupling is the size of eQVzz/h, for the isotope's tabulated quadrupole moment Q (Stone, IAEA, INDC(NDS)-0833, 2021).", "The remaining notes are on the crystal's structure and ground state.", "A real form can lie above another if it is made at high pressure or temperature. DFT can also misrank two forms, as r²SCAN puts rutile above anatase, and hcp Co above bcc.", "In a crystal of molecules, the gap in r²SCAN+rVV10 was typically 35 to 45% narrower than by G₀W₀ in our tests."], "caution": "The crystal's structure or ground state is in some doubt; see the notes after the results.", "structure": {"origin_choice": 2, "cell": {"a": 10.925}, "sites": [["As", "32e", 0.2299, 0.2299, 0.2299], ["O", "48f", 0.3018, 0.125, 0.125]], "relaxed_in": "r²SCAN+rVV10", "starting_structure": "a measured one from the Crystallography Open Database"}, "values": {"sites": {"As": {"Vzz_1e21_V_per_m2": -28.9, "asymmetry": 0.0, "Vzz_axis": "along ⟨111⟩", "isotope": "75As", "quadrupole_coupling_size_MHz": 217, "highest_NQR_line_MHz": 109}, "O": {"Vzz_1e21_V_per_m2": 12.3, "asymmetry": 0.72, "isotope": "17O", "quadrupole_coupling_size_MHz": 7.62, "highest_NQR_line_MHz": 2.11}}}, "ground_state": {"method": "r²SCAN+rVV10", "program": "dft", "energy_above_hull_meV_per_atom": 8, "magnetic_order": "none"}, "notes_on_the_results": {"notes": ["Among the atoms of As, Vzz lies along 4 different directions.", "By Löwdin's projections, As's p orbital along the axis of Vzz holds 1.02 electrons, and the two across it 0.55 each on average. These counts move charge from anions to cations, so they compare only between sites with like neighbours, and to about 0.03 electron. In our tests such counts followed large changes of a gradient, but not always those of about 10%.", "The remaining notes are on the crystal's structure and ground state.", "The crystal lies 8 meV per atom above another structure of this formula, a measured one (COD 9009693) in space group P2_1/c, whose strongest bonds, judged by their lengths, form layers."]}, "run_times": {"this_property": ["r²SCAN+rVV10 single point with electric field gradients (20 atoms, 5×5×5 k-mesh): 12 s on 4 vCPUs (AMD EPYC).", "r²SCAN+rVV10 single point (20 atoms, 5×5×5 k-mesh): 16 s on 4 vCPUs (AMD EPYC).", "Together these used 1.9 vCPU-minutes."]}}